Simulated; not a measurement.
{"property": "capture of carriers at a defect's level", "host": "diamond", "formula": "C", "space_group": "Fd-3m", "defect": "As on a site of C next to S on a site of C", "symbol": "As_C–S_C", "level": "(+2/+1)", "method": "Every value is calculated by DFT, and not measured, in our plane-wave PAW DFT code. Each is under its method's name: the screened hybrid HSE06; DD-r²SCAN, which is r²SCAN with a share of 1/ε∞ = 0.173 of unscreened exact exchange; the middle-range hybrid HISS; or plain r²SCAN, whose gap is too narrow. The cell has 216 sites, on r²SCAN's lattice, with a shifted 2×2×2 k-mesh and smooth cutoffs centred on 390 eV (HSE06, DD-r²SCAN, HISS and r²SCAN). Each charge's start came from a search of many sites, shapes and spins in r²SCAN and HSE06, on an earlier build. HSE06 relaxed those starts. To find two states that a downhill path joins, one charge's structure is then given the other charge and relaxed. Each method relaxed both states at those spins, and followed each along the line through the minima, with closed shells kept unpolarised. Lower electronic states were searched for at both minima's structures, and not at the other points. The points take a looser SCF tolerance than the default, which moved a test's energy by under 0.2 meV. Where the carrier leaves its orbital on the defect, the difference of the two curves is extended as a straight line. Levels have Kumagai and Oba's correction (Phys. Rev. B 89, 195205), and count from that method's own band edges. Cross-sections follow Alkauskas, Yan and Van de Walle (Phys. Rev. B 90, 075202), on each method's anharmonic curves. All take HSE06's electron–phonon coupling with the bands within 26 meV of the edge, uncorrected for the cell's charge, and a point charge's Sommerfeld factor at HSE06's harmonic mean mass. That analysis is by our own code. There is no spin–orbit coupling, dispersion term, vibrational entropy or narrowing of the gap by vibrations.", "lab_check": {"result": "This kind missed most of the marks that were set before it was compared with measurements. Only its levels passed. The figures are HSE06's, mostly for Si, Ge and GaN, and no gate oxide or silicon nitride was checked.", "levels": "Passed in HSE06 and DD-r²SCAN, and missed in the other two. 55 of 57 were found, and missed by 0.13 eV on average (10% of the gap), and by up to 0.67. DD-r²SCAN's missed by 0.13, HISS's by 0.18 and r²SCAN's by 0.28. Differences within a host missed by 0.14 eV, which is 90% of their mean size, though those over 0.2 eV had the right sign in 93% of pairs. The only three in oxides (Ga₂O₃ and ZnO) were all about 0.4 eV too shallow (34 to 71% of their depth). HSE06's gaps of GaN and AlN are 8% too narrow, and the other hybrids' 5 to 16% too wide. Oxides' gaps may be further off.", "relaxation_energies": "Missed. 20 were too large by 0.17 eV on average (53% of the measured mean), as an offset and not a factor, and the other hybrids' were larger still. In GaN about 0.07 eV of that comes from how the measured ones are defined. Changes within a host were good to 28%, and those over 0.1 eV had the right sign in 96% of pairs. Ten phonon energies were 37% too low, largely as they leave out the ions beyond the cell.", "light": "Missed. All 16 energies were too low, by 0.45 eV on average (17%; DD-r²SCAN's missed by 12% and HISS's by 11%) and by up to 1.3 in ZnO, though changes over 0.2 eV within a host all had the right sign. Ten widths in GaN were within 11% on average, but their order was unreliable.", "cross_sections": "Missed badly. 30 of 44 got a value. The 16 that release under three times their relaxation energy were off by a median factor of 10, and by up to 10⁵. The other 14 were off by a median factor of about 6,000, and by up to 10¹⁰ or more, nearly all too low, as were all 7 at attractive centres.", "barriers": "Missed. The cross-sections' own had a value for only 11, which missed by 0.02 eV on average, or as much as their size. Of the 16 classical barriers on the curves, 8 were under 0.1 eV, and the rest were 0.12 to 2.3 eV. So a high barrier or a small cross-section here doesn't show that the real capture is slow."}, "known_error": "A random sample, of 69 levels of 25 defects, was repeated in HSE06 in a cell about twice as large, at one k-point. In gaps over 2 eV the levels moved by 0.3% of the gap on average, the relaxation energies by 1.5% of their mean and the barriers by 5% of theirs. In narrower gaps those were 1.3%, 7% and 27%, the last mostly in a few cases. Cross-sections typically moved under twofold, but at worst by over 10⁵ (in Ge). By the later, fuller set of those repeats, about one in nine distances between the minima, and one in seven Huang–Rhys factors, moved by 10% or more. Searching 26 crossings in all coordinates changed their barriers by about 20% of their mean, and lowered 5 by over 0.1 eV. In a small cell, VASP's HSE06 repeated 172 sums of the two relaxation energies to 0.3% of their mean in the wider gaps, and to 0.5% in the narrower. In one more it ended in another electronic state, and was 55% higher. A barrier that rests on an extended curve is rough. Searching 61 defects again, with three times the random moves, found a lower state at 7 of their 183 stable charges (4%).", "definitions": "Q is the mass-weighted distance along the straight line from the higher charge's minimum (x = 0) to the lower's (x = 1). A charge's relaxation energy is its energy at the other's structure above its own minimum. Its phonon energy is from the cell's curvature along Q about that minimum, and its Huang–Rhys factor counts the phonons in its relaxation. A barrier on the curves is the least classical energy at which the two states meet, with the carrier at its band's edge. Tunnelling or a crossing off the line can make a real activation energy far lower, and a repulsive centre's field adds to it. Marcus's is (released − λ)²/4λ, for the mean relaxation energy λ, where the two are within twofold. A capture is inverted if it releases more than the final charge's relaxation energy. Light's energies are vertical ones, between the level and that band's edge. They're given where they lie in the gap and both charges keep the carrier on the defect, and don't show that it glows. A width is at half height, for a Gaussian. It takes one vibration along the line for all those in the cell, and so is narrower than they would give wherever soft and stiff ones both take part. A cross-section is for direct capture by many phonons alone, into one final structure, and is the coefficient over √(3kT/m), with the density-of-states mass. It leaves out capture through excited or hydrogen-like states, other vibrations, Auger capture and light, so a real one can be far larger. The carrier is taken to be in its band, though many oxides trap holes by themselves. A host's atom between the sites, with an empty site beside it, has sometimes just swung aside by about 1 Å, with its bonds whole. A small v is a vacancy.", "notes_with_values_in_HSE06_unless_they_name_another_method": ["Some of these results are doubtful; see the notes after them."], "band_gap_eV": {"HSE06": 5.29, "DD-r²SCAN": 5.59, "HISS": 6.02, "r²SCAN": 4.36}, "level_above_valence_band_eV": {"HSE06": 2.26, "DD-r²SCAN": 2.5, "HISS": 2.77, "r²SCAN": 1.77}, "distance_between_the_minima_u½Å": {"HSE06": 1.2, "DD-r²SCAN": 1.18, "HISS": 1.2, "r²SCAN": 1.15}, "longest_move_of_an_atom_Å": {"HSE06": 0.15, "DD-r²SCAN": 0.15, "HISS": 0.16, "r²SCAN": 0.15}, "states": [{"charge": 2, "net_spin_μB": 1, "structure_in_HSE06": "One As lies on a 4-fold site of C, with 3 C at 1.76 Å and 1 S at 2.05 Å. One S lies 0.42 Å from a 4-fold site of C, with 3 C at 1.69 Å and 1 As at 2.05 Å. Those two atoms are 2.05 Å apart.", "relaxation_energy_eV": {"HSE06": 0.44, "DD-r²SCAN": 0.45, "HISS": 0.49, "r²SCAN": 0.41}, "phonon_energy_meV": {"HSE06": 51, "DD-r²SCAN": 53, "HISS": 55, "r²SCAN": 51}, "Huang_Rhys_factor": {"HSE06": 8.5, "DD-r²SCAN": 8.5, "HISS": 9.0, "r²SCAN": 8.0}}, {"charge": 1, "net_spin_μB": 0, "structure_in_HSE06": "One As lies on a 4-fold site of C, with 3 C at 1.77 Å and 1 S at 2.12 Å. One S lies 0.58 Å from a 4-fold site of C, with 6 C at 1.71 to 2.17 Å and 1 As at 2.12 Å. Those two atoms are 2.12 Å apart.", "relaxation_energy_eV": {"HSE06": 0.48, "DD-r²SCAN": 0.49, "HISS": 0.53, "r²SCAN": 0.44}, "phonon_energy_meV": {"HSE06": 54, "DD-r²SCAN": 55, "HISS": 56, "r²SCAN": 54}, "Huang_Rhys_factor": {"HSE06": 8.9, "DD-r²SCAN": 8.8, "HISS": 9.4, "r²SCAN": 8.1}}], "electron_capture": {"reaction": "As_C–S_C(+2) + e⁻ → As_C–S_C(+1)", "centre": "attractive", "energy_released_eV": {"HSE06": 3.03, "DD-r²SCAN": 3.09, "HISS": 3.24, "r²SCAN": 2.58}, "barrier_rests_on_an_extended_curve_in": "HSE06, DD-r²SCAN, HISS and r²SCAN", "barrier_on_the_curves_eV": {"HSE06": "over 0.6", "DD-r²SCAN": "over 0.6", "HISS": "over 0.6", "r²SCAN": "over 0.5"}, "Marcus's_barrier_eV": {"HSE06": "over 2.5", "DD-r²SCAN": "over 2.5", "HISS": "over 2.5", "r²SCAN": "over 2.5"}, "emitted_light_eV": {"HSE06": 2.56, "DD-r²SCAN": 2.6, "HISS": 2.72, "r²SCAN": 2.15}, "its_width_at_0_K_eV": {"HSE06": 0.37, "DD-r²SCAN": 0.38, "HISS": 0.4, "r²SCAN": 0.35}, "absorbed_light_that_frees_the_carrier_eV": {"HSE06": 3.47, "DD-r²SCAN": 3.54, "HISS": 3.74, "r²SCAN": 3.0}, "no_cross_section": "The curves give none."}, "hole_capture": {"reaction": "As_C–S_C(+1) + h⁺ → As_C–S_C(+2)", "centre": "repulsive", "energy_released_eV": {"HSE06": 2.26, "DD-r²SCAN": 2.5, "HISS": 2.77, "r²SCAN": 1.77}, "barrier_on_the_curves_eV": {"HSE06": "over 2.5", "DD-r²SCAN": "over 2.5", "HISS": "over 2.5", "r²SCAN": "over 2.5"}, "Marcus's_barrier_eV": {"HSE06": 1.78, "DD-r²SCAN": 2.19, "HISS": "over 2.5", "r²SCAN": 1.07}, "emitted_light_eV": {"HSE06": 1.82, "DD-r²SCAN": 2.05, "HISS": 2.28, "r²SCAN": 1.36}, "its_width_at_0_K_eV": {"HSE06": 0.33, "DD-r²SCAN": 0.35, "HISS": 0.36, "r²SCAN": 0.32}, "absorbed_light_that_frees_the_carrier_eV": {"HSE06": 2.74, "DD-r²SCAN": 2.99, "HISS": 3.3, "r²SCAN": 2.21}, "doubts_on_the_cross_section": "In HSE06 the capture releases over three times its relaxation energy, where one vibration gives far too little, and other routes usually take over.", "direct_multiphonon_cross_section_at_300_K_cm²": {"HSE06": "under 1e-24", "DD-r²SCAN": "under 1e-24", "HISS": "under 1e-24", "r²SCAN": "under 1e-24"}, "in_HSE06": {"coupling_eV_per_u½Å": 0.044, "coupling_taken_at": "As_C–S_C(+2)", "Sommerfeld_factor_at_300_K": 0.00097}}, "agreement_between_methods": {"the_level_lies": {"in the gap's lower half": "HSE06, DD-r²SCAN, HISS and r²SCAN"}, "the_electron's_capture_is": {"inverted": "HSE06, DD-r²SCAN, HISS and r²SCAN"}, "the_hole's_capture_is": {"inverted": "HSE06, DD-r²SCAN, HISS and r²SCAN"}, "range_of_λ_among_the_hybrids_as_percent_of_its_mean": 11}, "atoms_in_HSE06": {"orbital_that_takes_the_carrier": "By Löwdin's projections at x = 0.5 and one k-point, which can make like atoms differ, it has 33% on S1 (mostly p), 16% on As1 (mostly p), 9% on C2 (mostly p), 9% on C3 (mostly p) and 8% on C1 (mostly p), and 3% on the half of the atoms that is furthest from the defect.", "bonds_and_near_distances_that_change_most_Å_from_+2_to_+1": ["C7–S1 2.279 → 2.170", "C9–S1 2.279 → 2.171", "C8–S1 2.279 → 2.170", "As1–S1 2.048 → 2.116", "C3–C9 1.541 → 1.557", "C1–C7 1.541 → 1.557"], "columns": "atom | place at x = 0, in Å from the defect's middle | move to x = 1, in Å | moments at x = 0 and 1, in μB", "nearest_atoms": ["As1 | -0.59 0.59 0.59 | 0.05 -0.05 -0.05 | 0.06 0.00", "S1 | 0.59 -0.59 -0.59 | 0.09 -0.09 -0.09 | 0.34 0.00", "C1 | 1.37 -1.37 0.69 | 0.00 0.00 0.03 | 0.09 0.00", "C2 | 1.37 0.69 -1.37 | 0.00 0.03 0.00 | 0.09 0.00", "C3 | -0.69 -1.37 -1.37 | -0.03 0.00 0.00 | 0.09 0.00", "C4 | 0.50 1.57 1.57 | -0.02 0.00 0.00 | 0.01 0.00", "C5 | -1.57 1.57 -0.50 | 0.00 0.00 0.02 | 0.01 0.00", "C6 | -1.57 -0.50 1.57 | 0.00 0.02 0.00 | 0.01 0.00", "C7 | 2.19 -2.19 -0.33 | 0.00 0.00 0.01 | 0.03 0.00", "C8 | 2.19 -0.33 -2.19 | 0.00 0.01 0.00 | 0.03 0.00", "C9 | 0.33 -2.19 -2.19 | -0.01 0.00 0.00 | 0.03 0.00"]}, "curves_in_HSE06": {"columns": "x | Q in u½Å | the cell's energy in eV above its own minimum, of As_C–S_C(+2) | of As_C–S_C(+1). Brackets mark a point that the curve leaves out, as one charge's electrons are changing their state there or before it, and a dash one that wasn't obtained.", "points": ["-3.69 | -4.42 | (3.355) | –", "-1.75 | -2.10 | (1.139) | (2.458)", "-1.15 | -1.37 | 0.601 | (2.036)", "-0.56 | -0.67 | 0.143 | 1.127", "0.00 | 0.00 | 0.000 | 0.478", "0.25 | 0.30 | 0.028 | 0.272", "0.50 | 0.60 | 0.111 | 0.122", "0.75 | 0.90 | 0.247 | 0.031", "1.00 | 1.20 | 0.436 | 0.000", "1.53 | 1.83 | 0.998 | 0.144", "2.09 | 2.50 | 1.801 | 0.601", "2.66 | 3.18 | 2.835 | 1.395", "3.27 | 3.91 | 4.158 | 2.588"]}, "host_crystal": {"primitive_cell_Å": ["0.0000 1.7799 -1.7799", "-1.7799 -1.7799 0.0000", "0.0000 1.7799 1.7799"], "supercell_matrix": [[-3, 0, 3], [-3, 0, -3], [-3, -6, -3]], "nearest_image_Å": 10.7, "means_over_directions_in_r²SCAN": {"optical_permittivity": 5.78, "static_permittivity": 5.78}, "masses_of_one_band_and_valley_in_HSE06": {"electron": {"density_of_states": 0.48, "harmonic_mean": 0.37}, "hole": {"density_of_states": 0.61, "harmonic_mean": 0.33}}}, "notes_on_the_results": {"notes_with_values_in_HSE06_unless_they_name_another_method": ["This As_C–S_C(+1) lies 0.72 eV above the lowest that was found at that charge, which is no longer the defect as it's named. The level between the two charges' lowest states is at 1.54 eV from the valence band's edge.", "In the search for starts this pair at +2 lay above its separated parts at every Fermi level, so there it isn't bound, and would last only while they can't move.", "In r²SCAN the bound on the hole's barrier holds only on this straight line. Two parabolas with the mean relaxation energy would cross at under half that height, so a bent path may be far lower."]}, "run_times": ["HSE06 relaxation and search for lower electronic states in our DFT code, 4 runs (216 atoms): 27 to 45 s each on one H100.", "HSE06 in our DFT code: both charges' relaxations, the points of both curves, and the searches for lower electronic states (216 atoms): 214 s on one H100.", "HSE06 relaxation of the perfect supercell, and band edges in the primitive cell, in our DFT code (216 atoms): 9 s on one H200.", "HSE06 electron–phonon couplings with the band edges in our DFT code (216 atoms): 100 s on one H100.", "DD-r²SCAN in our DFT code: both charges' relaxations, the points of both curves, and the searches for lower electronic states (216 atoms): 262 s on one H100.", "DD-r²SCAN relaxation of the perfect supercell, and band edges in the primitive cell, in our DFT code (216 atoms): 15 s on one H200.", "HISS in our DFT code: both charges' relaxations, the points of both curves, and the searches for lower electronic states (216 atoms): 279 s on one H100.", "HISS relaxation of the perfect supercell, and band edges in the primitive cell, in our DFT code (216 atoms): 27 s on one H200.", "r²SCAN in our DFT code: both charges' relaxations, the points of both curves, and the searches for lower electronic states (216 atoms): 1,064 s on 32 vCPUs (AMD EPYC 9755).", "r²SCAN relaxation of the perfect supercell, and band edges in the primitive cell, in our DFT code (216 atoms): 27 s on 32 vCPUs (Intel Xeon)."]}